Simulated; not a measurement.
{"formula": "CsScVBr6", "space_group": "P312", "property": "magnetic ground state among collinear orders", "method": {"name": "r²SCAN+U+rVV10 (U = 1 eV on V)", "program": "dft", "known_error": "On oxides and halides with a U in our tests, it told rightly whether a magnet has a net moment or is an antiferromagnet in 158 of 184, missed measured ordered moments by 0.3 μB on average, and gave an order to 10 of 11 that really have none. Its competing phases and elements may have used any of our builds. Put on one zero, their energies agreed within 0.13 meV per atom in nine of ten, but about one magnetic run in fifty ended in another state."}, "notes": ["The moments are spins alone, and a site's is that within a sphere whose radius is about 0.4 of its atom's shortest bond.", "In our tests on five chlorides and bromides, the gap in r²SCAN with a U was up to 1.5 eV too narrow."], "caution": "Some of these results are doubtful; see the notes after them.", "values": {"magnetic_order": "ferromagnetic", "kind_of_order_is_decided_in_this_method": false, "net_moment_μB_per_formula_unit": 3.0, "magnetisation_T": 0.11, "site_moments_μB": {"V": 2.58}, "list_of_orders": [{"order": "spins opposed in none of the V–V pairs at 6.76 Å and all at 8.22 Å", "energy_meV_per_magnetic_atom": 0.0}, {"order": "parallel spins", "energy_meV_per_magnetic_atom": 0}, {"order": "spins opposed in 2/3 of the V–V pairs at 6.76 Å and none at 8.22 Å", "energy_meV_per_magnetic_atom": 0.4}, {"order": "spins opposed in 2/3 of the V–V pairs at 6.76 Å and all at 8.22 Å", "energy_meV_per_magnetic_atom": 0.4}]}, "structure": {"cell": {"a": 6.765, "c": 8.223}, "sites": [["Cs", "1a", 0, 0, 0], ["Sc", "1d", "1/3", "2/3", 0.5], ["V", "1f", "2/3", "1/3", 0.5], ["Br", "6l", 0.361, 0.0004, 0.3151]], "relaxed_in": "r²SCAN+U+rVV10 (U = 1 eV on V)", "starting_structure": "a calculated one from the Alexandria database"}, "ground_state": {"method": "r²SCAN+U+rVV10", "program": "dft", "energy_above_hull_meV_per_atom": 54}, "notes_on_the_results": {"notes": ["By their coarse meshes of k-points, the list's energies can be several meV off.", "The lowest orders that were compared lie within 1 meV per magnetic atom of each other, so in this method the crystal would order only below about 10 K, if at all, unless other pairs of spins couple more strongly.", "The magnetic order is undecided, since the lowest states are too close to rank with confidence. One of them has opposed spins and no net moment, and the values are for another.", "This is the lowest state found from five collinear starts. The list's distances and energies, per V, are from rougher runs with fewer k-points, on the structure relaxed from parallel spins. With the full k-points, and relaxed only where that promised a gain, the best other state lies within 0.1 meV per V of it. The list leaves out the state without moments, which lies at +3172."]}}